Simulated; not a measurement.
{"formula": "LiInRh4O8", "space_group": "F-43m", "property": "Seebeck coefficient against doping and temperature", "of": {"carriers": "electrons"}, "method": {"name": "Boltzmann equation at a constant relaxation time, on HSE06's bands with spin–orbit coupling, as our own script fitted them to its levels and r²SCAN's", "program": "The DFT code and BoltzTraP2 26.3.1", "known_error": "In our tests on 16 doped crystals with gaps under 1 eV in r²SCAN, it missed 66 measured coefficients by 20 μV/K in the median, and nine in ten by under 70."}, "notes": ["BoltzTraP2 interpolated the bands from 56 k-points that symmetry leaves distinct, and misses further points near the edges by about 1 meV.", "Each mass is that of one parabolic band with as many electrons and the same conductivity or Seebeck coefficient.", "While one sign of carrier conducts, the coefficient depends on how the relaxation time changes with energy, and not on its length. The second set of values has scattering in proportion to the density of states, which in doped crystals missed measurements by more, nearly always falling short, and sometimes had the wrong sign.", "The highest power factor is sought among the dopings of 10¹⁷ to 10²¹ per cm³ that give the coefficient the carriers' own sign, and leave the Fermi level within 0.5 eV of the gap.", "Doping only moves the Fermi level in the static crystal's bands, which is crude at 10²¹ per cm³. Phonon drag and polarons are left out, and whether the crystal can be so doped or so heated isn't calculated.", "The remaining notes are on the crystal's structure and ground state.", "The gap of an oxide of Zn, Cd, In or tetravalent Sn in r²SCAN is often half the real one."], "values": {"net_doping_per_cm3": [1e+18, 1e+19, 1e+20, 1e+21], "seebeck_coefficient_microvolt_per_K": {"300 K": [-509, -313, -136, -36], "600 K": [-601, -404, -213, -71], "900 K": [-656, -458, -264, -100]}, "seebeck_coefficient_with_scattering_by_density_of_states_microvolt_per_K": {"300 K": [-458, -264, -97, -11], "600 K": [-547, -350, -163, -28], "900 K": [-598, -400, -208, -51]}, "conductivity_over_relaxation_time_1e18_per_ohm_m_s": {"300 K": [0.05, 0.5, 4.9, 40], "600 K": [0.047, 0.47, 4.6, 39], "900 K": [0.044, 0.44, 4.3, 36]}, "fermi_level_above_the_conduction_band_bottom_eV": {"300 K": [-0.09, -0.03, 0.06, 0.28], "600 K": [-0.23, -0.11, 0.02, 0.27], "900 K": [-0.4, -0.22, -0.03, 0.25]}, "conductivity_mass_in_electron_masses": {"300 K": [0.56, 0.56, 0.58, 0.7], "600 K": [0.6, 0.6, 0.61, 0.73], "900 K": [0.64, 0.64, 0.65, 0.77]}, "seebeck_mass_in_electron_masses": {"300 K": [1.1, 1.1, 1.1, 1.2], "600 K": [1.2, 1.2, 1.2, 1.2], "900 K": [1.2, 1.2, 1.2, 1.2]}, "highest_power_factor_over_relaxation_time_1e10_W_per_m_K2_s": {"300 K": 9.0, "600 K": 24, "900 K": 41}, "doping_at_that_power_factor_per_cm3": {"300 K": 1e+20, "600 K": 3e+20, "900 K": 5e+20}, "seebeck_coefficient_at_that_power_factor_microvolt_per_K": {"300 K": -133, "600 K": -139, "900 K": -148}, "gap_of_these_bands_eV": 2.36}, "structure": {"cell": {"a": 8.648}, "sites": [["Li", "4a", 0, 0, 0], ["In", "4c", 0.25, 0.25, 0.25], ["Rh", "16e", 0.6272, 0.6272, 0.6272], ["O", "16e", 0.3885, 0.3885, 0.3885], ["O", "16e", 0.8615, 0.8615, 0.8615]], "relaxed_in": "r²SCAN", "starting_structure": "a calculated one from the Materials Cloud three-dimensional crystals database, as copied in the data set Massive Atomic Diversity"}, "ground_state": {"method": "r²SCAN", "program": "dft", "energy_above_hull_meV_per_atom": 5, "magnetic_order": "none"}, "notes_on_the_results": {"notes": ["The bands are r²SCAN's, corrected by a fit to HSE06's own levels at 34 k-points. Near the edges the fit misses a point that is left out of it by about 3 meV, on average.", "The bands have a gap of 2.36 eV, against a gap of 0.94 eV in r²SCAN with spin–orbit coupling.", "Within 0.3 eV of their bottom, the conduction bands have minima at X (3 valleys). Valleys with a barrier of under 15 meV between them count as one."]}, "run_times": {"this_property": ["r²SCAN+SOC single point with band energies, 3 runs (14 atoms, 5×5×5 k-mesh): from 9 s (bands at 16 k-points) to 16 s (bands at 44 k-points) on 16 vCPUs (AMD EPYC), summing to 35 s.", "r²SCAN+SOC single point with band energies, 2 runs (14 atoms, 5×5×5 k-mesh, bands at 4 k-points): 18 to 41 s each on 4 vCPUs (Intel Xeon).", "Gaussian-process model of a hybrid's correction to the bands, 3 runs: 1 to 2 s each on 4 vCPUs (AMD EPYC), summing to 5 s.", "HSE06+SOC single point with band energies, 2 runs (14 atoms, 3×3×3 k-mesh, light settings): 84 s (bands at 12 k-points) and 1.9 min (bands at 18 k-points) on 16 vCPUs (AMD EPYC).", "BoltzTraP2, band interpolation and Boltzmann transport (14 atoms, 26 bands, 56 irreducible k-points): 9 s on 4 vCPUs (AMD EPYC).", "BoltzTraP2, band interpolation and search for valleys (14 atoms, 26 bands, 56 irreducible k-points): 3 s on 4 vCPUs (AMD EPYC).", "Together these used 67 vCPU-minutes."]}}